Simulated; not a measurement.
{"what": "Decomposition of SiH3N(C(CH3)(NCH(CH3)2))(CH(CH3)2) in the gas", "formula": "SiC8H20N2", "abbreviations": {"HiPr-amd": "N,N'-diisopropylacetamidine, C8H18N2"}, "about": "The first step by which one uncharged molecule falls into two, in the gas, which competes with atomic layer deposition. Routes of several steps, chains of radicals, reactions between molecules and those on surfaces weren't searched, and any of them can be far faster. The molecule is a precursor, a co-reactant or a possible by-product of a cycle that deposits a conductor, and may never have been made. Formulas show which atoms are joined, and no multiple bonds.", "method": {"program": "The DFT code, in Gaussian basis sets, with all electrons and scalar relativity (X2C), but for the values that are marked as in plane waves.", "search": "The learned potential OrbMol-v2 searched each species' shapes, conformers and spins. It also ranked the breaking of every bond outside a ring, and the usual eliminations, in which an atom or group moves through a ring of up to six to another that then leaves. It sought the saddles of up to six with low products. DFT followed the loss of each ligand from a metal, and what the potential found likeliest of the rest. Retro-ene steps, those that break two bonds of a ring, and most within one alkyl group weren't searched.", "structures": "The lowest few forms of each low spin, and the saddles, were relaxed in PBE0-D3(BJ), which also gave the harmonic vibrations. That used x2c-TZVPPall on C and H, and the energies' basis on other atoms.", "energies": "Single points on those structures, each with a search for lower electronic states, in x2c-TZVPPall (quadruple zeta from K on) with added diffuse functions, and with no counterpoise correction. Open shells are unrestricted, and so is a singlet where that lowers it. Each species has the spin that is lowest in ωB97M-V, which is the main method, and a saddle has the molecule's. ωB97M(2) is a double hybrid, which can fail badly for a partly filled d shell.", "CCSD(T)": "On restricted Hartree–Fock orbitals, in x2c-TZVPPall, plus MP2's change on going to x2c-QZVPPall with added diffuse functions. Hf to Hg instead have cc-pwCVTZ-PP and cc-pwCVQZ-PP, with core potentials. The valence is correlated, with any shells just under it. It isn't extrapolated to a complete basis.", "plane_waves": "Four functionals that are used on metals' surfaces are shown for comparison, and enter no rate. They are PAW single points on the same structures and spins, with 10 Å or more between periodic images, and cutoffs centred on 510 or 570 eV. RPBE has no dispersion, and optB88-vdW is close kin to rev-vdW-DF2, so their agreement shows little.", "thermal_terms": "An ideal gas of rigid rotors with unscaled harmonic vibrations, in one conformer. The entropy of modes under about 100 cm⁻¹ is damped by Grimme's formula. All the methods share these terms, and the spin–orbit shift.", "charges_and_bond_orders": "Intrinsic charges come from the DFT code's own form of intrinsic atomic orbitals, and bond orders are Wiberg–Mayer indices in similar orbitals.", "rates": "A channel with a saddle has transition-state theory's rate, with no tunnelling. One without is a rough ceiling, as no path was calculated: the equilibrium constant, times the rate at which its products would rejoin at every collision of hard spheres 5 Å across. That ceiling and kT/h cap every channel. A barrier to rejoining, a change of spin or the need to line up can make the real rate lower by powers of ten. Each is then slowed to 100 Pa of N2 by Lindemann and Hinshelwood's formula, with strong collisions and harmonic states. They're forward rates alone, and an error of 10 kJ/mol changes one 8-fold at 300 °C. The shared entropies' error can be tenfold too, and isn't in the spread."}, "check_against_measurements": "A check on 9 measured activation energies (of β-hydride elimination from alkyls of B, Al and Ga, and of the decay of SiH4, Si2H6 and GeH4) missed its marks, as only 5 gave a saddle in PBE0. With ωB97M-V added for such saddles, 9 of the same cases give one, and ωB97M-V is off by a mean of 10 kJ/mol (6.3%), and most on Si2H6, whose saddle lies under its products. Its changes between like molecules are 83% off, and too few are clear for a verdict. On 36 measured main-group bond enthalpies (nearly all to H, halogens or alkyls, and none of them to Ga or In), ωB97M-V is off by a mean of 10 kJ/mol (3.1%), and passes the marks that were set beforehand. Those had too few cases like this molecule's fastest channel to check it. Against 5 measured rates of silanes' and aluminium alkyls' eliminations at high pressure, the rates were off by a mean factor of 18.1 in ωB97M-V, 19.8 in PBE0-D3(BJ) and 86.0 in r²SCAN-D4. As free-energy barriers, in ωB97M-V, 8 differences between them of over 0.2 eV (0.68 on average) were 29% off, and 100% had the right sign. So ωB97M-V missed our pass mark (tenfold, with differences under 50% off and 85% right in sign). No transition metal's rate was checked, nor the slowing at low pressure.", "searched": {"starts_of_the_molecule": 44, "channels_ranked_by_the_learned_potential": 20, "saddles_sought": 6, "saddles_that_it_found": 6}, "doubts": ["A molecule with a ring or a multiple bond often falls apart fastest by a shift of hydrogen, a retro-ene step or its ring's opening, which the total lacks."], "channels": [{"reaction": "SiH3N(C(CH3)(NCH(CH3)2))(CH(CH3)2) → HiPr-amd + SiH2", "how": "H and N join and leave the same Si", "products_less_the_molecule": {"enthalpy_at_298_K_kJ_per_mol": {"ωB97M-V": 264.0, "PBE0-D3(BJ)": 277.0, "r²SCAN-D4": 283.4, "ωB97M(2)": 269.4, "CCSD(T)": 267.2}, "agreement": "They agree on its sign, and span 19 kJ/mol, or 7% of ωB97M-V's.", "the_same_in_plane_waves": {"rev-vdW-DF2": 261.0, "r²SCAN+rVV10": 286.2, "optB88-vdW": 264.8, "RPBE": 228.2}, "PBE0-D3(BJ)_entropy_at_298_K_and_1_bar_J_per_mol_K": 175}, "saddle": {"notes": "It's the lowest of 40 tries with the learned potential, refined in PBE0-D3(BJ). Only the potential's own saddle, which lies close by, was followed downhill to both sides. In ωB97M-V's enthalpy it lies below the separate products.", "over_the_molecule": {"enthalpy_at_298_K_kJ_per_mol": {"ωB97M-V": 146.3, "PBE0-D3(BJ)": 127.1, "r²SCAN-D4": 123.8, "ωB97M(2)": 145.6, "CCSD(T)": 144.7}, "agreement": "They agree on its sign, and span 22 kJ/mol, or 15% of ωB97M-V's.", "the_same_in_plane_waves": {"rev-vdW-DF2": 116.1, "r²SCAN+rVV10": 124.5, "optB88-vdW": 122.9, "RPBE": 119.8}, "PBE0-D3(BJ)_entropy_at_298_K_and_1_bar_J_per_mol_K": -9}, "in_PBE0-D3(BJ)": {"imaginary_wavenumber_cm⁻¹": 1360, "breaking": [{"bond": "Si–H", "length_Å": 1.74, "PBE0_order": 0.56}, {"bond": "Si–N", "length_Å": 2.759, "PBE0_order": 0.18}], "forming": [{"bond": "N–H", "length_Å": 1.335, "PBE0_order": 0.38}], "atoms_Å": "C 0.000 0.000 0.000; H -1.082 -0.077 -0.119; H 0.307 0.966 -0.399; H 0.224 -0.024 1.062; C 0.678 -1.125 -0.720; N 0.620 -1.202 -2.068; C -0.027 -0.147 -2.846; H -0.784 0.328 -2.217; C -0.756 -0.728 -4.046; H -1.297 0.064 -4.568; H -1.469 -1.493 -3.738; H -0.055 -1.183 -4.747; C 0.976 0.916 -3.274; H 0.479 1.714 -3.830; H 1.740 0.475 -3.916; H 1.478 1.360 -2.412; N 1.332 -2.057 -0.088; Si 1.626 -2.570 -2.783; H 2.352 -1.869 -3.897; H 1.908 -2.746 -1.075; H 0.604 -3.390 -3.513; C 1.535 -2.158 1.338; H 1.673 -1.160 1.775; C 0.343 -2.824 2.013; H 0.188 -3.820 1.595; H 0.511 -2.921 3.088; H -0.572 -2.249 1.860; C 2.813 -2.945 1.581; H 3.009 -3.035 2.650; H 3.666 -2.457 1.110; H 2.724 -3.949 1.162"}}, "ceiling_on_the_forward_rate_at_300_°C": {"log10_per_s_in_100_Pa_of_N2": {"ωB97M-V": -5.0, "PBE0-D3(BJ)": -6.2, "r²SCAN-D4": -6.8, "ωB97M(2)": -5.5, "CCSD(T)": -5.3}, "in_ωB97M-V": {"at_high_pressure": {"log10_per_s": -5.0, "Arrhenius_energy_kJ_per_mol": 262, "log10_of_the_prefactor_per_s": 18.9}, "log10_of_the_share_of_10_Pa_of_this_reactant_that_this_step_alone_would_split_at_equilibrium": -5.4}}}, {"reaction": "SiH3N(C(CH3)(NCH(CH3)2))(CH(CH3)2) → SiHN(C(CH3)(NCH(CH3)2))(CH(CH3)2) + H2", "how": "H and H join and leave the same Si", "products_less_the_molecule": {"enthalpy_at_298_K_kJ_per_mol": {"ωB97M-V": 103.4, "PBE0-D3(BJ)": 106.1, "r²SCAN-D4": 104.6, "ωB97M(2)": 104.7, "CCSD(T)": 104.2}, "agreement": "They agree on its sign, and span 3 kJ/mol, or 3% of ωB97M-V's.", "the_same_in_plane_waves": {"rev-vdW-DF2": 83.1, "r²SCAN+rVV10": 104.5, "optB88-vdW": 86.7, "RPBE": 77.9}, "PBE0-D3(BJ)_entropy_at_298_K_and_1_bar_J_per_mol_K": 117}, "saddle": {"notes": "It's the lowest of 40 tries with the learned potential, refined in PBE0-D3(BJ). Only the potential's own saddle, which lies close by, was followed downhill to both sides.", "over_the_molecule": {"enthalpy_at_298_K_kJ_per_mol": {"ωB97M-V": 232.5, "PBE0-D3(BJ)": 213.3, "r²SCAN-D4": 207.7, "ωB97M(2)": 238.0, "CCSD(T)": 233.1}, "agreement": "They agree on its sign, and span 30 kJ/mol, or 13% of ωB97M-V's.", "the_same_in_plane_waves": {"rev-vdW-DF2": 196.4, "r²SCAN+rVV10": 207.1, "optB88-vdW": 205.2, "RPBE": 199.6}, "PBE0-D3(BJ)_entropy_at_298_K_and_1_bar_J_per_mol_K": -2}, "in_PBE0-D3(BJ)": {"imaginary_wavenumber_cm⁻¹": 1226, "breaking": [{"bond": "Si–H", "length_Å": 1.521, "PBE0_order": 0.72}, {"bond": "Si–H", "length_Å": 1.788, "PBE0_order": 0.64}], "forming": [{"bond": "H–H", "length_Å": 1.191, "PBE0_order": 0.21}], "atoms_Å": "C 0.000 0.000 0.000; H -1.077 -0.095 -0.151; H 0.297 0.987 -0.359; H 0.208 -0.059 1.066; C 0.726 -1.062 -0.744; N 0.708 -1.215 -2.069; C 0.136 -0.283 -3.018; H -0.539 0.371 -2.456; C -0.692 -1.015 -4.060; H -1.176 -0.300 -4.728; H -1.463 -1.625 -3.587; H -0.055 -1.667 -4.660; C 1.213 0.582 -3.660; H 0.767 1.304 -4.347; H 1.910 -0.048 -4.215; H 1.777 1.129 -2.903; N 1.479 -2.014 -0.241; Si 1.718 -2.741 -2.068; H 1.883 -2.492 -3.831; H 3.194 -2.694 -2.150; H 1.281 -3.407 -3.364; C 1.595 -2.389 1.147; H 1.640 -1.477 1.757; C 0.399 -3.216 1.600; H 0.329 -4.128 1.003; H 0.495 -3.496 2.652; H -0.534 -2.662 1.478; C 2.896 -3.148 1.338; H 3.025 -3.434 2.383; H 3.749 -2.542 1.033; H 2.894 -4.057 0.733"}}, "forward_rate_at_300_°C": {"log10_per_s_in_100_Pa_of_N2": {"ωB97M-V": -8.2, "PBE0-D3(BJ)": -6.4, "r²SCAN-D4": -5.9, "ωB97M(2)": -8.7, "CCSD(T)": -8.2}, "in_ωB97M-V": {"at_high_pressure": {"log10_per_s": -8.2, "Arrhenius_energy_kJ_per_mol": 237, "log10_of_the_prefactor_per_s": 13.5}, "log10_of_the_share_of_10_Pa_of_this_reactant_that_this_step_alone_would_split_at_equilibrium": -0.1}}}, {"reaction": "SiH3N(C(CH3)(NCH(CH3)2))(CH(CH3)2) → CH3CH(CH3)NC(CH3)NC(CH3)CH3 + SiH4", "how": "H moves from C to Si through a ring of 4 atoms, and the bond between that Si and N breaks", "products_less_the_molecule": {"enthalpy_at_298_K_kJ_per_mol": {"ωB97M-V": 133.1, "PBE0-D3(BJ)": 139.4, "r²SCAN-D4": 127.2, "ωB97M(2)": 131.1, "CCSD(T)": 127.9}, "agreement": "They agree on its sign, and span 12 kJ/mol, or 9% of ωB97M-V's.", "the_same_in_plane_waves": {"rev-vdW-DF2": 117.3, "r²SCAN+rVV10": 130.7, "optB88-vdW": 116.5, "RPBE": 76.7}, "PBE0-D3(BJ)_entropy_at_298_K_and_1_bar_J_per_mol_K": 167}, "saddle": {"notes": "It's the lowest of 40 tries with the learned potential, refined in PBE0-D3(BJ). It was followed downhill to both sides in PBE0-D3(BJ).", "over_the_molecule": {"enthalpy_at_298_K_kJ_per_mol": {"ωB97M-V": 233.8, "PBE0-D3(BJ)": 217.9, "r²SCAN-D4": 202.7, "ωB97M(2)": 234.6, "CCSD(T)": 233.9}, "agreement": "They agree on its sign, and span 32 kJ/mol, or 14% of ωB97M-V's.", "the_same_in_plane_waves": {"rev-vdW-DF2": 194.5, "r²SCAN+rVV10": 204.1, "optB88-vdW": 194.8, "RPBE": 200.4}, "PBE0-D3(BJ)_entropy_at_298_K_and_1_bar_J_per_mol_K": -9}, "in_PBE0-D3(BJ)": {"imaginary_wavenumber_cm⁻¹": 536, "breaking": [{"bond": "C–H", "length_Å": 1.539, "PBE0_order": 0.28}, {"bond": "Si–N", "length_Å": 3.271, "PBE0_order": 0.08}], "forming": [{"bond": "Si–H", "length_Å": 1.555, "PBE0_order": 0.61}], "atoms_Å": "C 0.000 0.000 0.000; H -0.557 -0.209 -0.914; H -0.093 1.068 0.209; H -0.444 -0.556 0.822; C 1.443 -0.404 -0.111; N 2.250 -0.008 -1.062; C 1.783 1.011 -2.005; H 0.740 1.246 -1.784; C 1.826 0.578 -3.464; H 1.366 1.357 -4.076; H 1.277 -0.351 -3.620; H 2.845 0.433 -3.822; C 2.586 2.289 -1.788; H 2.224 3.082 -2.447; H 3.643 2.125 -1.998; H 2.493 2.633 -0.756; N 1.836 -1.294 0.806; Si 3.953 -1.172 -1.685; H 4.621 0.116 -1.997; H 5.140 -2.121 -1.835; H 3.062 -1.748 -2.719; C 3.103 -1.434 1.135; H 3.811 -1.653 -0.213; C 3.928 -0.240 1.554; H 3.708 -0.044 2.608; H 4.995 -0.441 1.464; H 3.674 0.643 0.972; C 3.495 -2.739 1.765; H 4.566 -2.917 1.680; H 2.941 -3.561 1.317; H 3.244 -2.694 2.829"}}, "forward_rate_at_300_°C": {"log10_per_s_in_100_Pa_of_N2": {"ωB97M-V": -8.5, "PBE0-D3(BJ)": -7.1, "r²SCAN-D4": -5.7, "ωB97M(2)": -8.6, "CCSD(T)": -8.5}, "in_ωB97M-V": {"at_high_pressure": {"log10_per_s": -8.5, "Arrhenius_energy_kJ_per_mol": 241, "log10_of_the_prefactor_per_s": 13.5}, "log10_of_the_share_of_10_Pa_of_this_reactant_that_this_step_alone_would_split_at_equilibrium": -0.1}}}, {"reaction": "SiH3N(C(CH3)(NCH(CH3)2))(CH(CH3)2) → SiH3N(C(CH3)(NCH(CH3)2))(CHCH3) + CH3", "how": "a covalent bond breaks", "products_less_the_molecule": {"enthalpy_at_298_K_kJ_per_mol": {"ωB97M-V": 318.1, "PBE0-D3(BJ)": 299.3, "r²SCAN-D4": 273.7, "ωB97M(2)": 327.2, "CCSD(T)": 320.4}, "agreement": "They agree on its sign, and span 54 kJ/mol, or 17% of ωB97M-V's.", "the_same_in_plane_waves": {"rev-vdW-DF2": 295.3, "r²SCAN+rVV10": 276.0, "optB88-vdW": 289.5, "RPBE": 255.6}, "PBE0-D3(BJ)_entropy_at_298_K_and_1_bar_J_per_mol_K": 179}, "ceiling_on_the_forward_rate_at_300_°C": {"log10_per_s_in_100_Pa_of_N2": {"ωB97M-V": -9.6, "PBE0-D3(BJ)": -7.9, "r²SCAN-D4": -5.5, "ωB97M(2)": -10.4, "CCSD(T)": -9.8}, "in_ωB97M-V": {"at_high_pressure": {"log10_per_s": -9.6, "Arrhenius_energy_kJ_per_mol": 318, "log10_of_the_prefactor_per_s": 19.4}, "log10_of_the_share_of_10_Pa_of_this_reactant_that_this_step_alone_would_split_at_equilibrium": -7.8}}}, {"reaction": "SiH3N(C(CH3)(NCH(CH3)2))(CH(CH3)2) → SiH3N(C(CH3)(NCHCH3))(CH(CH3)2) + CH3", "how": "a covalent bond breaks", "products_less_the_molecule": {"enthalpy_at_298_K_kJ_per_mol": {"ωB97M-V": 318.1, "PBE0-D3(BJ)": 299.4, "r²SCAN-D4": 273.7, "ωB97M(2)": 327.2, "CCSD(T)": 320.4}, "agreement": "They agree on its sign, and span 54 kJ/mol, or 17% of ωB97M-V's.", "the_same_in_plane_waves": {"rev-vdW-DF2": 295.3, "r²SCAN+rVV10": 276.0, "optB88-vdW": 289.5, "RPBE": 255.6}, "PBE0-D3(BJ)_entropy_at_298_K_and_1_bar_J_per_mol_K": 179}, "ceiling_on_the_forward_rate_at_300_°C": {"log10_per_s_in_100_Pa_of_N2": {"ωB97M-V": -9.6, "PBE0-D3(BJ)": -7.9, "r²SCAN-D4": -5.5, "ωB97M(2)": -10.4, "CCSD(T)": -9.8}, "in_ωB97M-V": {"at_high_pressure": {"log10_per_s": -9.6, "Arrhenius_energy_kJ_per_mol": 318, "log10_of_the_prefactor_per_s": 19.4}, "log10_of_the_share_of_10_Pa_of_this_reactant_that_this_step_alone_would_split_at_equilibrium": -7.8}}}], "these_channels_together": {"conditions": "10 Pa of the vapour in 100 Pa of N2. In ωB97M-V at 300 °C the fastest is SiH3N(C(CH3)(NCH(CH3)2))(CH(CH3)2) → HiPr-amd + SiH2, which has only a ceiling. It's for single molecules, with no oligomer counted.", "fastest_of_them_at_300_°C": {"ωB97M-V": "SiH3N(C(CH3)(NCH(CH3)2))(CH(CH3)2) → HiPr-amd + SiH2", "PBE0-D3(BJ)": "SiH3N(C(CH3)(NCH(CH3)2))(CH(CH3)2) → HiPr-amd + SiH2", "r²SCAN-D4": "SiH3N(C(CH3)(NCH(CH3)2))(CH(CH3)2) → SiH3N(C(CH3)(NCH(CH3)2))(CHCH3) + CH3", "ωB97M(2)": "SiH3N(C(CH3)(NCH(CH3)2))(CH(CH3)2) → HiPr-amd + SiH2", "CCSD(T)": "SiH3N(C(CH3)(NCH(CH3)2))(CH(CH3)2) → HiPr-amd + SiH2"}, "log10_of_the_ceiling_on_the_forward_rate_per_s": {"100 °C": {"ωB97M-V": -17.8, "PBE0-D3(BJ)": -17.0, "r²SCAN-D4": -15.7, "ωB97M(2)": -18.6, "CCSD(T)": -18.3}, "200 °C": {"ωB97M-V": -10.1, "PBE0-D3(BJ)": -10.5, "r²SCAN-D4": -9.5, "ωB97M(2)": -10.7, "CCSD(T)": -10.4}, "300 °C": {"ωB97M-V": -5.0, "PBE0-D3(BJ)": -5.9, "r²SCAN-D4": -5.0, "ωB97M(2)": -5.5, "CCSD(T)": -5.3}, "400 °C": {"ωB97M-V": -1.5, "PBE0-D3(BJ)": -2.4, "r²SCAN-D4": -1.5, "ωB97M(2)": -1.9, "CCSD(T)": -1.7}}, "spread_across_methods_in_powers_of_ten": {"100 °C": 2.9, "200 °C": 1.2, "300 °C": 0.9, "400 °C": 0.9}, "°C_at_which_the_ceiling_on_the_forward_rate_reaches_0.01_per_s": {"ωB97M-V": 380, "PBE0-D3(BJ)": 410, "r²SCAN-D4": 385, "ωB97M(2)": 395, "CCSD(T)": 390}, "°C_at_which_SiH3N(C(CH3)(NCH(CH3)2))(CH(CH3)2) → HiPr-amd + SiH2_alone_would_split_1%_of_10_Pa_of_its_reactant_at_equilibrium": {"ωB97M-V": 530, "PBE0-D3(BJ)": 570, "r²SCAN-D4": 590, "ωB97M(2)": 545, "CCSD(T)": 540}}, "species": [{"species": "SiH3N(C(CH3)(NCH(CH3)2))(CH(CH3)2)", "spin_in_ωB97M-V": "singlet", "in_PBE0-D3(BJ)": {"bond_lengths_Å": {"C–H": [1.09, 1.1], "C–C": [1.5, 1.52], "C–N": [1.28, 1.37, 1.44, 1.46], "Si–N": [1.77], "Si–H": [1.48, 1.5]}, "further_contact_that_closes_a_ring_Å": {"Si–N": 2.46}, "dipole_moment_D": 3.18, "highest_filled_level_eV": -6.26, "orbital_gap_eV": 5.91, "zero_point_energy_kJ_per_mol": 710.4, "entropy_at_298_K_J_per_mol_K": 501, "atoms_Å": "C 0.000 0.000 0.000; H -1.052 -0.043 -0.289; H 0.367 1.000 -0.239; H 0.063 -0.143 1.075; C 0.786 -1.049 -0.722; N 0.860 -1.037 -2.090; C 0.209 -0.053 -2.945; H -0.336 0.629 -2.290; C -0.808 -0.708 -3.869; H -1.330 0.046 -4.461; H -1.547 -1.270 -3.295; H -0.316 -1.398 -4.557; C 1.228 0.770 -3.720; H 0.730 1.540 -4.313; H 1.798 0.135 -4.400; H 1.929 1.256 -3.041; N 1.438 -2.020 -0.203; Si 1.867 -2.403 -2.596; H 1.864 -2.249 -4.085; H 3.288 -2.306 -2.192; H 1.281 -3.738 -2.336; C 1.525 -2.295 1.208; H 1.442 -1.370 1.797; C 0.402 -3.232 1.632; H 0.450 -4.155 1.051; H 0.482 -3.485 2.692; H -0.575 -2.778 1.459; C 2.886 -2.906 1.500; H 2.994 -3.126 2.564; H 3.686 -2.227 1.201; H 3.006 -3.834 0.939"}}, {"species": "CH3", "spin_in_ωB97M-V": "doublet", "in_PBE0-D3(BJ)": {"bond_lengths_Å": {"C–H": [1.08]}, "atoms_Å": "C 0.000 0.000 0.000; H 0.208 0.568 0.894; H -0.318 -1.029 0.076; H 0.110 0.460 -0.970"}}, {"species": "SiH3N(C(CH3)(NCH(CH3)2))(CHCH3)", "spin_in_ωB97M-V": "doublet", "in_PBE0-D3(BJ)": {"bond_lengths_Å": {"C–H": [1.09, 1.1], "C–C": [1.48, 1.49, 1.52], "C–N": [1.31, 1.32, 1.37, 1.46], "Si–N": [1.77], "Si–H": [1.48, 1.49]}, "further_contact_that_closes_a_ring_Å": {"Si–N": 2.5}, "atoms_Å": "C 0.000 0.000 0.000; H 0.287 -0.650 0.826; H -0.434 0.916 0.415; H -0.800 -0.494 -0.564; C 1.177 0.289 -0.855; H 1.047 0.955 -1.709; N 2.348 -0.257 -0.584; Si 3.906 -1.693 0.752; H 3.484 -0.820 1.871; H 5.134 -2.402 1.223; H 2.913 -2.751 0.456; C 3.474 -0.111 -1.246; C 3.679 0.710 -2.470; H 4.398 1.516 -2.300; H 4.054 0.107 -3.301; H 2.741 1.162 -2.785; N 4.496 -0.826 -0.672; C 5.857 -0.834 -1.192; H 5.866 -0.185 -2.069; C 6.841 -0.255 -0.184; H 7.844 -0.208 -0.613; H 6.543 0.752 0.111; H 6.886 -0.874 0.713; C 6.269 -2.227 -1.648; H 6.290 -2.920 -0.805; H 7.266 -2.205 -2.092; H 5.569 -2.614 -2.390"}}, {"species": "SiH3N(C(CH3)(NCHCH3))(CH(CH3)2)", "spin_in_ωB97M-V": "doublet", "in_PBE0-D3(BJ)": {"bond_lengths_Å": {"C–H": [1.09, 1.1], "C–C": [1.48, 1.49, 1.52], "C–N": [1.31, 1.32, 1.37, 1.46], "Si–N": [1.77], "Si–H": [1.48, 1.49]}, "further_contact_that_closes_a_ring_Å": {"Si–N": 2.5}, "atoms_Å": "C 0.000 0.000 0.000; H -0.646 -0.396 -0.792; H 0.199 -0.800 0.713; H -0.578 0.780 0.509; C 1.275 0.528 -0.544; H 1.231 1.333 -1.279; N 2.429 0.030 -0.140; C 3.635 0.395 -0.515; C 3.970 1.475 -1.483; H 4.630 2.223 -1.037; H 4.474 1.080 -2.370; H 3.066 1.982 -1.813; N 4.606 -0.350 0.106; Si 3.864 -1.526 1.199; H 3.067 -2.576 0.524; H 3.147 -0.925 2.347; H 5.055 -2.220 1.776; C 6.031 -0.175 -0.141; H 6.128 0.622 -0.881; C 6.763 0.273 1.116; H 6.324 1.189 1.514; H 7.817 0.461 0.900; H 6.709 -0.495 1.890; C 6.650 -1.430 -0.740; H 6.596 -2.263 -0.036; H 7.702 -1.261 -0.981; H 6.129 -1.721 -1.653"}}, {"species": "HiPr-amd", "spin_in_ωB97M-V": "singlet", "in_PBE0-D3(BJ)": {"bond_lengths_Å": {"C–H": [1.09, 1.1], "C–C": [1.51, 1.52], "C–N": [1.27, 1.37, 1.44, 1.45], "N–H": [1.0]}, "atoms_Å": "C 0.000 0.000 0.000; H 0.179 0.981 0.442; H 0.962 -0.398 -0.322; H -0.626 0.140 -0.881; C -0.652 -0.920 1.001; N -0.137 -1.337 2.089; C 1.188 -0.924 2.482; H 1.552 -0.069 1.894; C 1.157 -0.497 3.942; H 0.810 -1.326 4.563; H 2.150 -0.196 4.284; H 0.472 0.340 4.085; C 2.158 -2.080 2.277; H 1.823 -2.950 2.847; H 3.165 -1.814 2.607; H 2.205 -2.369 1.225; N -1.928 -1.284 0.675; H -2.229 -1.113 -0.267; C -2.686 -2.246 1.447; H -2.496 -2.004 2.495; C -2.218 -3.673 1.198; H -1.152 -3.757 1.411; H -2.754 -4.374 1.841; H -2.396 -3.961 0.159; C -4.162 -2.072 1.143; H -4.369 -2.273 0.087; H -4.494 -1.058 1.370; H -4.759 -2.771 1.730"}}, {"species": "SiH2", "spin_in_ωB97M-V": "singlet", "in_PBE0-D3(BJ)": {"bond_lengths_Å": {"Si–H": [1.52]}, "atoms_Å": "Si 0.000 0.000 0.000; H 1.512 0.040 -0.197; H -0.111 -1.256 -0.858"}}, {"species": "SiHN(C(CH3)(NCH(CH3)2))(CH(CH3)2)", "spin_in_ωB97M-V": "singlet", "in_PBE0-D3(BJ)": {"bond_lengths_Å": {"C–H": [1.09, 1.1], "C–C": [1.49, 1.52], "C–N": [1.32, 1.33, 1.44], "Si–N": [1.89], "Si–H": [1.53]}, "further_contact_that_closes_a_ring_Å": {"Si–N": 1.89}, "atoms_Å": "C 0.000 0.000 0.000; H 0.955 -0.525 0.083; H -0.753 -0.591 0.520; H 0.102 0.962 0.501; C -0.369 0.184 -1.428; N -0.025 1.196 -2.212; C 0.843 2.302 -1.890; H 0.632 2.618 -0.861; C 0.520 3.459 -2.819; H 0.696 3.165 -3.857; H -0.524 3.756 -2.722; H 1.154 4.320 -2.601; C 2.312 1.908 -1.985; H 2.546 1.089 -1.302; H 2.544 1.579 -2.999; H 2.957 2.753 -1.737; N -1.047 -0.663 -2.188; Si -0.601 0.282 -3.761; H -1.936 1.013 -3.896; C -1.523 -1.977 -1.832; H -1.897 -1.940 -0.802; C -2.681 -2.337 -2.746; H -3.485 -1.607 -2.662; H -3.075 -3.325 -2.502; H -2.344 -2.355 -3.786; C -0.412 -3.016 -1.908; H -0.786 -4.005 -1.635; H -0.015 -3.062 -2.925; H 0.411 -2.765 -1.236"}}, {"species": "H2", "spin_in_ωB97M-V": "singlet", "in_PBE0-D3(BJ)": {"bond_lengths_Å": {"H–H": [0.74]}, "atoms_Å": "H 0.000 0.000 0.000; H -0.017 0.678 -0.309"}}, {"species": "CH3CH(CH3)NC(CH3)NC(CH3)CH3", "spin_in_ωB97M-V": "singlet", "in_PBE0-D3(BJ)": {"bond_lengths_Å": {"C–H": [1.09, 1.1], "C–C": [1.5, 1.52], "C–N": [1.27, 1.4, 1.45]}, "atoms_Å": "C 0.000 0.000 0.000; H -0.462 -0.066 0.983; H -0.672 0.521 -0.686; H 0.125 -1.014 -0.391; C 1.332 0.688 0.047; C 1.997 0.927 -1.270; H 2.965 1.402 -1.125; H 1.371 1.562 -1.902; H 2.130 -0.016 -1.807; N 1.916 1.063 1.107; C 1.371 0.880 2.382; C 0.721 2.107 2.937; H 0.397 1.919 3.958; H 1.419 2.946 2.915; H -0.139 2.391 2.324; N 1.479 -0.162 3.097; C 2.135 -1.350 2.590; H 2.365 -1.271 1.519; C 3.445 -1.533 3.341; H 3.255 -1.600 4.414; H 4.113 -0.688 3.166; H 3.951 -2.445 3.018; C 1.211 -2.539 2.799; H 0.273 -2.408 2.255; H 0.971 -2.644 3.859; H 1.683 -3.461 2.454"}}, {"species": "SiH4", "spin_in_ωB97M-V": "singlet", "in_PBE0-D3(BJ)": {"bond_lengths_Å": {"Si–H": [1.48]}, "atoms_Å": "Si 0.000 0.000 0.000; H 0.580 -1.203 -0.647; H -1.401 0.180 -0.455; H 0.023 -0.172 1.474; H 0.798 1.194 -0.371"}}], "relaxed_again_in_plane_waves": {"method": "From the same search, relaxed in rev-vdW-DF2 with the spin held, and with vibrations by finite differences. Its entropy is harmonic, at 1 bar, with softer modes raised to 50 cm⁻¹.", "species": [{"species": "SiH3N(C(CH3)(NCH(CH3)2))(CH(CH3)2)", "in_rev-vdW-DF2": {"spin": "singlet", "entropy_at_298_K_J_per_mol_K": 514, "wavenumbers_cm⁻¹_(imaginary_as_negative)": "28 32 70 84 90 140 181 194 224 226 236 248 269 274 334 350 393 412 443 452 491 530 542 628 675 686 791 858 868 878 898 900 917 926 932 942 968 1007 1010 1060 1107 1117 1126 1153 1164 1208 1291 1302 1313 1338 1343 1347 1347 1363 1368 1388 1429 1430 1432 1434 1438 1442 1444 1447 1457 1459 1616 2100 2161 2172 2853 2936 2942 2944 2946 2952 2967 3006 3007 3008 3010 3014 3015 3018 3019 3024 3056"}}]}, "run_times": ["search over shapes, conformers and spins, with the learned potential OrbMol-v2, 6 runs (26 to 31 atoms): 93 to 217 s each on 16 vCPUs (AMD EPYC, Intel Xeon).", "rev-vdW-DF2 relaxations and vibrations in plane waves, in the DFT code (31 atoms): 1,659 s on 16 vCPUs (AMD EPYC).", "single points in four functionals in plane waves, in the DFT code, 10 runs (26 to 31 atoms): 62 to 182 s each on 16 vCPUs (AMD EPYC).", "PBE0-D3(BJ) relaxations and vibrations, in the DFT code, 3 runs (28 to 31 atoms): 67 to 224 s each on 16 vCPUs (AMD EPYC).", "single points in four functionals, with PBE0's charges and bond orders, in the DFT code, 6 runs (28 to 31 atoms): 74 to 151 s each on 16 vCPUs (AMD EPYC).", "survey of the ways to fall apart, with the learned potential OrbMol-v2 (31 atoms): 69 s on 16 vCPUs (AMD EPYC).", "CCSD(T) in a triple-zeta basis, and MP2 in a quadruple-zeta one, in the DFT code, 6 runs (27 to 31 atoms): 30 to 55 s each on one H200.", "search over shapes, conformers and spins, with the learned potential OrbMol-v2, 4 runs (2 to 5 atoms): 11 to 16 s each on 4 vCPUs (AMD EPYC, Intel Xeon).", "PBE0-D3(BJ) relaxations and vibrations, in the DFT code, 4 runs (2 to 5 atoms): 4 to 12 s each on 4 vCPUs (AMD EPYC).", "single points in four functionals, with PBE0's charges and bond orders, in the DFT code, 4 runs (2 to 5 atoms): 6 to 11 s each on 4 vCPUs (AMD EPYC).", "CCSD(T) in a triple-zeta basis, and MP2 in a quadruple-zeta one, in the DFT code, 4 runs (2 to 5 atoms): 3 to 4 s each on 4 vCPUs (AMD EPYC).", "single points in four functionals in plane waves, in the DFT code, 5 runs (2 to 5 atoms): 44 to 98 s each on 8 vCPUs (AMD EPYC).", "PBE0-D3(BJ) relaxations and vibrations, in the DFT code, 3 runs (26 to 27 atoms): 162 to 352 s each on 8 vCPUs (AMD EPYC).", "single points in four functionals, with PBE0's charges and bond orders, in the DFT code, 3 runs (26 to 27 atoms): 121 to 167 s each on 8 vCPUs (AMD EPYC).", "single points in four functionals in plane waves, in the DFT code, in which at least one calculation stopped for want of memory, 3 runs (26 to 27 atoms): 66 to 118 s each on 8 vCPUs (AMD EPYC).", "CCSD(T) in a triple-zeta basis, and MP2 in a quadruple-zeta one, in the DFT code, 2 runs (27 to 31 atoms): 47 to 64 s each on one H100.", "search for a saddle point, with the learned potential OrbMol-v2, 6 runs (31 atoms): 365 to 1,230 s each on 16 vCPUs (AMD EPYC, Intel Xeon).", "PBE0-D3(BJ) saddle search and vibrations, in the DFT code, 3 runs (31 atoms): 145 to 456 s each on 16 vCPUs (AMD EPYC).", "CCSD(T) in a triple-zeta basis, and MP2 in a quadruple-zeta one, in the DFT code (26 atoms): 443 s on 32 vCPUs (AMD EPYC)."]}